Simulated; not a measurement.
{"formula": "Nb4CoGa", "space_group": "P4/mcc", "property": "Bader charges", "method": {"name": "r²SCAN, with Bader's analysis of the density", "program": "our DFT code", "known_error": "In our tests on over 100 crystals, our DFT code's and VASP's mean charges of an element differed by 0.01 e in the median, and by about 0.3 e at most, in perchlorates, where our DFT code's match a calculation with all the electrons."}, "notes": ["A Bader charge is not an oxidation state: in a salt it's usually smaller, and in an alloy it also counts how the atoms share the space.", "Our own script averages the atoms' charges, and gives any maximum of the density on a bond between two like atoms of a non-metal or metalloid to those atoms.", "Electrons between the atoms, as in an electride, count as an atom's unless the density has a maximum there.", "The remaining notes are on the crystal's structure and ground state.", "r²SCAN puts the magnetic metals Cr, Fe and Co too low in energy beside many of their compounds, so one that has been made can seem unstable, most of all where that element is among its competing phases."], "values": {"mean_charges_e": {"Nb": 0.59, "Co": -1.33, "Ga": -1.05}, "mean_basin_volumes_Å3": {"Nb": 16.6, "Co": 14.6, "Ga": 17.1}}, "structure": {"cell": {"a": 6.223, "c": 5.058}, "sites": [["Nb", "8m", 0.145, 0.3314, 0], ["Co", "2a", 0, 0, 0.25], ["Ga", "2c", 0.5, 0.5, 0.25]], "relaxed_in": "r²SCAN", "starting_structure": "a calculated one from the Alexandria database"}, "ground_state": {"method": "r²SCAN", "program": "our DFT code", "energy_above_hull_meV_per_atom": 32, "magnetic_order": "none"}, "run_times": {"this_property": ["Our DFT code, r²SCAN single point with Bader charges (12 atoms, 432 k-points): 55 s on 4 vCPUs (AMD EPYC)."]}}